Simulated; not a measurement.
{"formula": "Au5Ge2Sb2", "space_group": "C2/m", "property": "optical response and colour of a metal", "method": {"name": "r²SCAN", "program": "dft", "known_error": "In our tests on 21 metals, its reflectance near 633 nm missed the measured one by 4 percentage points in the median, but by 19 to 28 in copper, TiN and AuAl₂, and in an earlier test by 38 in VN."}, "notes": ["The spectrum is that of independent particles, without local fields or spin–orbit coupling. The free electrons' damping isn't calculated, but taken as 0.1 eV. The transitions between bands are smeared by 0.1 eV, and their lifetimes, which would smooth peaks and dips, are left out.", "A reflectance is a flat surface's at normal incidence, and the colour is that of its mirror reflection in daylight. They and ε are means over polarisations. The film is free-standing and has that mean ε, and the sunlight is AM1.5G. The sphere is far smaller than the wavelength, and a value for a range is a mean over photon energy.", "r²SCAN puts the filled d bands of Au too high, so any transitions from them begin too low, in a true metal by some tenths of an eV.", "The lowest plasmon is taken as the first energy at which ε₁ rises through zero with an ε₂ under 2, or under 5 if that zero is sharp. The strongest peak of energy loss can lie far higher. Over 8 eV ε₁ often grazes zero, so the plasmon can be many eV wide, and another zero could have counted. Its energy hasn't been tested against measurement."], "values": {"unscreened_plasma_energy_of_free_electrons_eV": 4.84, "least_unscreened_plasma_energy_over_polarisations_eV": 3.61, "polarisation_of_plasmon_and_onset": "in the direction in which the crystal conducts best", "lowest_plasmon_eV": 12.05, "interband_onset_eV": null, "reflectance_percent": {"450 nm": 61, "550 nm": 65, "633 nm": 68, "650 nm": 69}, "permittivity_at_633_nm": {"ε1": -12, "ε2": 21}, "interband_ε2": {"0.5 eV": 94, "0.75 eV": 61, "1 eV": 44, "1.25 eV": 35, "1.5 eV": 31, "2 eV": 20, "3 eV": 11, "5 eV": 6.8}, "plasmonic_quality_−ε1/ε2_at_633_nm": 0.6, "colour_CIELAB": {"L*": 84, "a*": 1, "b*": 4, "C*": 4}, "sunlight_absorbed_by_an_opaque_piece_percent": 32, "daylight_through_a_10_nm_film_percent": 23, "width_of_hyperbolic_range_eV": 0.0, "absorption_of_a_small_sphere_in_water_um2_per_um3": {"400 to 700 nm": 16, "700 to 1350 nm": 4.0}, "mean_interband_ε2_from_800_to_2500_nm": 50}, "structure": {"cell": {"a": 12.621, "b": 4.194, "c": 8.942, "beta": 120.76}, "sites": [["Au", "2a", 0, 0, 0], ["Au", "4i", 0.0849, 0, 0.7638], ["Au", "4i", 0.3799, 0, 0.6506], ["Ge", "4i", 0.1365, 0, 0.5246], ["Sb", "4i", 0.3429, 0, 0.9393]], "relaxed_in": "r²SCAN", "starting_structure": "a calculated one from the Alexandria database"}, "ground_state": {"method": "r²SCAN", "program": "dft", "energy_above_hull_meV_per_atom": 129, "magnetic_order": "none"}, "notes_on_the_results": {"notes": ["The free electrons' plasma energy is 4.84 eV (5.4 along b, 5.3 at 43° from a and 3.6 at 12° from c). The plasmon is given for light polarised in the direction in which the crystal conducts best. That polarisation's ε₁ first rises through zero at 3.92 eV, but with an ε₂ of 7.3 that is too damped to count as a plasmon. The lowest zero that is sharp, or has little loss, is the plasmon at 12.05 eV.", "For light polarised in the direction in which the crystal conducts best, the ε₂ of the transitions between bands is already over 1 at 0.3 eV, the lowest energy that is looked at, so no onset is given. A clear window, in which it stays under 1 just above the plasmon, is looked for only where the plasmon lies under 5 eV.", "At 633 nm, by axis, ε is −25 + 20i perpendicular to the bc plane, −9.1 + 14i along b and −2.8 + 29i along c. Depending on the polarisation, the reflectance runs from 61 to 80%, a contrast of 19 points.", "The absorption of a small sphere of it in water has no strong, clear peak between 0.5 and 5 eV, but rises to 79 μm² per μm³ by 5 eV. The sphere's plasmon needs ε₁ near −3.5 and a small ε₂.", "From 0.63 eV to 1.68 eV, ε₁ is negative for one polarisation and positive for another, and that is the widest of several such stretches. But to count as hyperbolic it has to be larger in size than ε₂ in both, and no such range is 0.05 eV wide. Within that stretch it comes nearest at 0.84 eV, where ε is −34 + 37i along b and 6.1 + 56i at 27° from c."]}, "run_times": {"this_property": ["r²SCAN single point with independent-particle optics (9 atoms, 300 k-points, 137 bands, k·p interpolation between the k-points): 4.3 min on 4 vCPUs (Intel Xeon)."]}}